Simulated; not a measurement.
{"material": "amorphous As₃₀Ge₂₀Te₅₀", "nominal_atomic_percent": {"As": 30.0, "Ge": 20.0, "Te": 50.0}, "how_its_cells_were_made": "A learned potential (a NEP) cooled 6 melts of about 100 atoms (starting temperature 1200 K) at 0.7 K/ps, under 0.3 GPa, and another, PET-MAD, annealed them. VASP, in r²SCAN+rVV10 without spin, then relaxed each glass's atoms and volume at 0 K. The melts were cooled under a load, which was chosen to bring six trial glasses near their measured densities. So fast a quench leaves more disorder than a real glass has, and the composition may really crystallise or unmix.", "cell": "Number 3 of 6. One cell's values scatter about the glass's.", "atoms_in_the_cell": {"As": 30, "Ge": 20, "Te": 50}, "structure": {"method": "A learned potential's quench, last relaxed in r²SCAN+rVV10 by our DFT code.", "cubic_cell_side_angstrom": 14.704, "positions_angstrom": {"As": [[14.15, 11.67, 5.93], [14.46, 0.33, 7.3], [14.43, 8.23, 14.25], [7.56, 9.13, 2.28], [7.7, 3.93, 14.01], [14.49, 12.66, 8.2], [5.11, 8.7, 2.15], [12.94, 6.4, 0.57], [9.58, 3.38, 7.42], [7.66, 7.67, 0.3], [11.7, 11.76, 6.12], [7.64, 1.97, 8.21], [13.31, 8.76, 12.11], [8.39, 2.28, 10.57], [7.93, 9.36, 10.1], [4.88, 7.57, 4.34], [9.51, 10.86, 11.32], [11.95, 14.69, 7.45], [4.13, 7.3, 11.63], [6.49, 12.57, 11.81], [3.71, 10.05, 13.71], [6.36, 1.48, 1.52], [7.07, 8.48, 6.4], [1.53, 9.67, 2.6], [12.54, 6.49, 11.53], [5.78, 10.58, 10.52], [5.63, 9.13, 12.48], [0.92, 8.45, 4.68], [14.31, 5.1, 2.23], [2.84, 13.79, 1.58]], "Ge": [[2.21, 9.94, 9.68], [11.8, 1.18, 9.62], [11.0, 1.88, 6.16], [7.93, 5.42, 1.35], [10.98, 9.47, 12.74], [9.98, 3.07, 0.0], [2.25, 1.46, 1.76], [2.59, 6.75, 4.04], [3.66, 3.07, 5.2], [5.2, 14.14, 2.27], [7.85, 14.24, 5.4], [12.35, 9.24, 8.73], [8.79, 5.24, 4.96], [13.39, 1.36, 14.3], [5.72, 5.42, 11.03], [6.28, 1.48, 11.62], [13.13, 9.91, 0.83], [4.98, 12.17, 13.77], [14.59, 6.03, 10.25], [13.88, 6.88, 3.85]], "Te": [[8.36, 14.18, 7.95], [2.54, 3.44, 9.51], [2.06, 5.9, 1.61], [0.18, 8.37, 8.68], [8.29, 10.42, 7.74], [12.86, 3.27, 4.96], [5.36, 4.99, 8.42], [3.8, 7.87, 9.06], [6.51, 12.14, 1.2], [3.14, 11.37, 3.85], [14.59, 4.04, 8.53], [11.38, 11.43, 14.42], [12.52, 5.91, 5.91], [4.31, 3.02, 1.43], [4.92, 6.67, 0.47], [3.28, 14.15, 13.73], [8.1, 5.77, 12.15], [3.3, 1.63, 7.52], [9.24, 1.42, 4.28], [6.53, 4.85, 3.5], [11.92, 8.08, 2.41], [2.24, 5.22, 6.07], [10.98, 11.97, 3.62], [10.91, 7.31, 9.67], [1.3, 2.28, 4.01], [11.17, 3.71, 9.44], [10.0, 0.48, 0.54], [7.13, 0.41, 13.88], [2.36, 12.07, 8.12], [1.38, 5.47, 12.18], [13.36, 14.01, 12.64], [10.23, 7.45, 14.15], [1.06, 2.43, 14.34], [14.43, 11.55, 2.3], [14.19, 1.11, 10.71], [0.01, 14.05, 4.85], [8.83, 8.05, 4.43], [4.91, 14.24, 10.54], [2.03, 11.13, 11.97], [7.89, 6.2, 7.55], [10.35, 4.57, 2.17], [5.26, 14.24, 4.91], [12.44, 0.73, 1.91], [11.64, 9.07, 6.25], [4.01, 9.69, 5.8], [9.89, 0.17, 11.14], [8.34, 11.86, 4.41], [12.1, 3.39, 13.22], [4.57, 3.38, 12.17], [11.54, 11.56, 9.8]]}}, "density": {"method": "The volume that VASP's r²SCAN+rVV10 gave after the learned potential's quench.", "known_error": "It was about 4% under the measured density in 32 chalcogenide glasses and films.", "g_per_cm3": 5.27}, "thermal_conductivity": {"method": "Calculated by the harmonic theory of Allen and Feldman, in r²SCAN+rVV10 without spin, by our plane-wave PAW DFT code. That relaxed the cell's atoms again at its volume, to 0.003 eV/Å, and found its force constants by perturbation theory, at 300 eV and Γ. They were interpolated to 4×4×4 wavevectors. The long-ranged forces of the Born charges are left out in this cell, and the levels there are smeared by 0.05 eV. A mode's diffusivity sums its couplings to the others by the heat flux, and we gave that sum's delta function a Gaussian's standard deviation of 0.33 meV, which is four spacings of the lower half of the modes. The modes have Bose–Einstein statistics, and the structure is frozen at every temperature. Anharmonicity, the long free paths of sound waves, any electrons' heat and a film's interfaces are left out.", "known_error": "It usually reads low, and it failed its check on changes. For about 35 chalcogenide glasses and films at room temperature, it gave a median of about 0.75 of the measured value, and 0.6 to 1.15 for eight in ten. Most bulk selenides read about 0.7, as did Ge₂Sb₂Te₅, the best-measured film, while one laboratory's films and two Te-rich glasses mostly read high. It followed the changes among bulk Ge–Ga–Se glasses, but among like tellurides it did worse than assuming none. Other temperatures are unchecked, and many such glasses soften or crystallise below 600 K.", "at_300_k_w_per_m_k": 0.139, "along_x_y_and_z_at_300_k_w_per_m_k": [0.149, 0.126, 0.143], "by_temperature_w_per_m_k": {"100 K": 0.13, "150 K": 0.136, "200 K": 0.138, "250 K": 0.139, "300 K": 0.139, "400 K": 0.14, "500 K": 0.14, "600 K": 0.14}, "notes_on_the_results": {"cautions": ["Its response to a field was very uneven, or off by over 10% by the program's estimate, so it was run again without the field."]}}, "run_times": ["r²SCAN+rVV10 relaxation, perturbation theory with a field and Allen–Feldman sums in our DFT code (100 atoms): 1,066 s on 16 vCPUs (AMD EPYC).", "r²SCAN+rVV10 relaxation, perturbation theory and Allen–Feldman sums in our DFT code (100 atoms): 1,165 s on 16 vCPUs (AMD EPYC)."]}